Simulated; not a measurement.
{"formula": "BaFeN2", "space_group": "C2/c", "property": "orbital make-up of the electronic states", "method": {"name": "r²SCAN, with Löwdin's projections of the states", "program": "our DFT code", "known_error": "In our tests on 61 crystals, our DFT code and VASP agreed within 0.05 eV on a centre and 1 point on a share nine times in ten, but another choice of orbitals often changes a share by 10 to 60% of itself, and typically moves a centre by 0.1 eV, or by 0.3 for an early metal's d and 0.7 for a metal's p."}, "notes": ["Our DFT code projects the states on free atoms' orbitals, made orthogonal by Löwdin's method, and our own script averages over energy, so counts and shares are approximate.", "A shell's centre is the mean energy of the middle 80% of its filled states, over all its element's atoms, and its marks are the means around their 10% and 90% points. Its count includes its share of the bonds, so a formally empty shell has one too.", "What a shell has below the lowest energy that is counted, as in the 2s bands of N, O and F, is left out, so its count can be short.", "Energies are from the Fermi level, and states are counted down to −12 eV, or −17 for Ba 5p. A shell may have gaps between its marks, so its centre is a mean and needn't be a level. Weight in a distant band can pull a mark far out, and the centre too.", "Densities of states are of both spins, and are converged to about 5%, except beside narrow peaks and in dips. Those at the Fermi level are averaged over about 0.1 eV, so beside a steep edge they take in its tail.", "The rest of the states lies in shells that aren't named, such as most elements' outer s, or in no orbital, as between the atoms. Most metals' empty p shells aren't projected on, so their neighbours' counts and shares take in part of that weight.", "The empty d shell of Ba is projected on for the shares, and not for the counts.", "The d shell of Ba is wide enough to take in part of the neighbours' states, so its weight at the Fermi level can be too high.", "These states are calculated without spin–orbit coupling, which would split Ba 5p.", "The remaining notes are on the crystal's structure and ground state.", "r²SCAN can give a metal moments that are too large, or that the real one lacks, and can choose the wrong order."], "caution": "The crystal's structure or ground state is in some doubt; see the notes after the results.", "values": {"filled_shells": {"Ba 5p": {"electrons_per_atom": 6.0, "centre_eV": -13.29, "lower_mark_eV": -14.5, "upper_mark_eV": -12.8}, "Fe 3d": {"electrons_per_atom": 6.2, "centre_eV": -3.9, "lower_mark_eV": -5.8, "upper_mark_eV": -1.2}, "N 2p": {"electrons_per_atom": 4.2, "centre_eV": -3.68, "lower_mark_eV": -5.5, "upper_mark_eV": -1.1}}, "states_at_the_fermi_level_per_eV_per_atom": null, "mean_states_per_eV_per_atom_in_ranges_from_the_fermi_level": {"−1.5 to 0 eV": 0.33, "−0.3 to 0 eV": 0.35, "0 to 0.3 eV": 0.23, "0 to 1.5 eV": 0.47}, "shares_at_the_fermi_level_percent": {"N 2p": 54, "Fe 3d": 33, "Ba 5d": 9, "the rest": 4}, "states_at_the_fermi_level_per_eV_per_atom_of_its_element": null}, "structure": {"cell": {"a": 6.168, "b": 9.686, "c": 4.656, "beta": 109.96}, "sites": [["Ba", "4e", 0, 0.1497, 0.25], ["Fe", "4e", 0, 0.5069, 0.25], ["N", "8f", 0.1937, 0.4127, 0.1003]], "relaxed_in": "r²SCAN", "starting_structure": "a calculated one from the Alexandria database"}, "ground_state": {"method": "r²SCAN", "program": "our DFT code", "energy_above_hull_meV_per_atom": 43, "magnetic_order": "antiferromagnetic"}, "notes_on_the_results": {"notes": ["No value is given for the states at the Fermi level, since the states vary too steeply with energy there for an average to describe them.", "Within 1.5 eV of the Fermi level the density of states, per eV and atom and averaged over about 0.1 eV, is highest (1.07) at +1.30 eV. Unaveraged, it is under 0.002, as in a gap or a very light band, from about −1.56 to −1.31 eV.", "The remaining notes are on the crystal's structure and ground state.", "The crystal lies 43 meV per atom above another structure of this formula, one built by analogy with a form of BaMnN₂, in space group Cmce.", "Without a U, r²SCAN may turn an insulating nitride with moments into a metal: in our tests HSE06 opened a gap of over 0.3 eV in 12 of 40 such metals."]}, "run_times": {"this_property": ["Our DFT code, r²SCAN single point with density of states, 2 runs (16 atoms, 192 k-points, 1,260-point k-mesh for the density of states, spin-polarised): 2.1 to 2.5 min each on 16 vCPUs (AMD EPYC).", "Of these, the runs added for the analysis of the shells (methods run: r²SCAN) used 40 vCPU-minutes.", "Of these, the runs added for the analysis of the Fermi level (methods run: r²SCAN) used 34 vCPU-minutes.", "A calculation may also rest on runs that weren't added for it."]}}